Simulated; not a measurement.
{"formula": "NiIrZnIn", "space_group": "F-43m", "property": "Mössbauer parameters", "of": {"nucleus": "193Ir"}, "method": {"name": "r²SCAN", "program": "dft", "known_error": "In our tests its isomer shifts missed 7 measured ones by 0.12 mm/s on average, of a range of 2.5, but none was in an alloy."}, "notes": ["The parameters are for atoms at rest. They are calculated with harder PAW data than usual. Velocities are for the γ ray of 73 keV.", "The hyperfine field rests on the calculated magnetic order, leaves out its orbital and dipolar parts, which can be as large, and isn't given as a value. It has hardly been tested at this nucleus, and may be several times off.", "The isomer shift is against Ir metal, from the density at the nucleus by a straight line that is fitted to the measured shifts of 7 sites. So few sites make the known error itself unsure, and five of them are complex ions, which we calculated in salts of our own choice.", "The values leave out spin–orbit coupling."], "caution": "The crystal's structure or ground state is in some doubt; see the notes after the results.", "structure": {"cell": {"a": 6.145}, "sites": [["Ni", "4a", 0, 0, 0], ["Ir", "4b", 0.5, 0.5, 0.5], ["Zn", "4c", 0.25, 0.25, 0.25], ["In", "4d", 0.75, 0.75, 0.75]], "relaxed_in": "r²SCAN", "starting_structure": "a calculated one from the Alexandria database"}, "values": {"sites": {"Ir": {"isomer_shift_mm_per_s": -0.69, "quadrupole_splitting_mm_per_s": 0, "contact_hyperfine_field_T": null}}}, "ground_state": {"method": "r²SCAN", "program": "dft", "energy_above_hull_meV_per_atom": 79, "magnetic_order": "ferromagnetic", "kind_of_order_is_decided_in_this_method": false}, "notes_on_the_results": {"notes": ["At Ir the calculation gives a contact hyperfine field of +69.0 T, counted as positive along the crystal's net spin moment.", "By Löwdin's projections, Ir's d orbitals hold 8.43 electrons. These counts move charge from anions to cations, so they compare only between sites with like neighbours, and to about 0.03 electron.", "The remaining notes are on the crystal's structure and ground state.", "The magnetic order is undecided, since the lowest states are too close to rank with confidence. DFT often gives a metal weak moments that the real one lacks, so this one's may not be real."]}, "run_times": {"this_property": ["r²SCAN single point with electric field gradients (4 atoms, 26×26×26 k-mesh, spin-polarised, 800 eV cutoff): 3.1 min on 16 vCPUs (Intel Xeon).", "r²SCAN single point with electric field gradients (4 atoms, 19×19×19 k-mesh, spin-polarised, 800 eV cutoff): 4.8 min on 4 vCPUs (Intel Xeon).", "r²SCAN single point (4 atoms, 16×16×16 k-mesh, spin-polarised): 1.8 min on 4 vCPUs (Intel Xeon).", "Together these used 76 vCPU-minutes."]}}